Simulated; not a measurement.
{"formula": "MnPdAs", "space_group": "Pnma", "property": "electric field gradients and quadrupole couplings", "method": {"name": "r²SCAN", "program": "dft", "known_error": "In our tests on 74 crystals, none a known magnet or with a U, 83 quadrupole couplings lay typically 10% from the measured ones, but small ones can be far off, and in four salts with nearly degenerate d orbitals Fe's Mössbauer splittings were mostly 1.6 to 3 times too large."}, "notes": ["The gradients are for atoms at rest. Vzz is the tensor's principal value of largest size. A coupling is the size of eQVzz/h, for the isotope's tabulated quadrupole moment Q (Stone, IAEA, INDC(NDS)-0833, 2021).", "The gradients are those of the magnetic state, whose order, uneven filling of the orbitals or slight distortion can give a site a gradient or an asymmetry that the structure's symmetry forbids. Where it makes a site's atoms differ, the largest is given. An NQR line leaves out the hyperfine field of that order, which would split it.", "The remaining notes are on the crystal's structure and ground state.", "r²SCAN can give a metal moments that are too large, or that the real one lacks, and can choose the wrong order.", "r²SCAN's large moments on Mn made several metals' volumes over 5% too large in our tests."], "caution": "Some of these results are doubtful; see the notes after them.", "structure": {"cell": {"a": 6.459, "b": 3.869, "c": 7.7}, "sites": [["Mn", "4c", 0.0411, 0.25, 0.1864], ["Pd", "4c", 0.1402, 0.25, 0.571], ["As", "4c", 0.2354, 0.25, 0.8824]], "relaxed_in": "r²SCAN", "starting_structure": "a calculated one from the Open Quantum Materials Database"}, "values": {"sites": {"Mn": {"Vzz_1e21_V_per_m2": 1.31, "asymmetry": 0.51, "isotope": "55Mn", "quadrupole_coupling_size_MHz": 10.5, "highest_NQR_line_MHz": 3.0}, "Pd": {"Vzz_1e21_V_per_m2": null}, "As": {"Vzz_1e21_V_per_m2": 2.96, "asymmetry": 0.37, "Vzz_axis": "along a (towards a neighbouring Pd)", "isotope": "75As", "quadrupole_coupling_size_MHz": 22.3, "highest_NQR_line_MHz": 11.4}}}, "ground_state": {"method": "r²SCAN", "program": "dft", "energy_above_hull_meV_per_atom": 30, "magnetic_order": "ferromagnetic"}, "notes_on_the_results": {"notes": ["In 10²¹ V/m², Vzz comes out as −1.89 (asymmetry 0.85) at Pd. That isn't given as a value, since it's what is left of large parts that cancel, on which our codes have disagreed.", "By Löwdin's projections, As's p orbital along the axis of Vzz holds 1.32 electrons, and the two across it 1.36 each on average. These counts move charge from anions to cations, so they compare only between sites with like neighbours, and to about 0.03 electron. In our tests an imbalance of under 0.2 electron followed the gradient poorly.", "At Mn, a coarser mesh of k-points may change the gradient by up to a quarter, or by 0.04 × 10²¹ V/m² where it is small.", "Where the asymmetry is near 1, Vzz's sign and axis say little."]}, "run_times": {"this_property": ["r²SCAN single point with electric field gradients, 2 runs (12 atoms, spin-polarised): 40 s (480 k-points) and 65 s (924 k-points) on 16 vCPUs (Intel Xeon).", "r²SCAN single point (12 atoms, 480 k-points, spin-polarised): 51 s on 16 vCPUs (Intel Xeon).", "Together these used 42 vCPU-minutes."]}}